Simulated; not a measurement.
{"formula": "LaY2Ir9", "space_group": "R-3m", "property": "orbital make-up of the electronic states", "method": {"name": "r²SCAN, with Löwdin's projections of the states", "program": "our DFT code", "known_error": "In our tests on 61 crystals, our DFT code and VASP agreed within 0.05 eV on a centre and 1 point on a share nine times in ten, but another choice of orbitals often changes a share by 10 to 60% of itself, and typically moves a centre by 0.1 eV, or by 0.3 for an early metal's d and 0.7 for a metal's p."}, "notes": ["Our DFT code projects the states on free atoms' orbitals, made orthogonal by Löwdin's method, and our own script averages over energy, so counts and shares are approximate.", "A shell's centre is the mean energy of the middle 80% of its filled states, over all its element's atoms, and its marks are the means around their 10% and 90% points. Its count includes its share of the bonds, so a formally empty shell has one too.", "Energies are from the Fermi level, and states are counted down to −12 eV, or −17 for La 5d and Y 4d. A shell may have gaps between its marks, so its centre is a mean and needn't be a level. Weight in a distant band can pull a mark far out, and the centre too.", "Densities of states are of both spins, and are converged to about 5%, except beside narrow peaks and in dips. Those at the Fermi level are averaged over about 0.1 eV, so beside a steep edge they take in its tail.", "The rest of the states lies in shells that aren't named, such as most elements' outer s, or in no orbital, as between the atoms. Most metals' empty p shells aren't projected on, so their neighbours' counts and shares take in part of that weight.", "The d shells of La and Y are wide enough to take in part of the neighbours' states, so their weight in the filled states and at the Fermi level can be too high.", "The f shell of La is empty in the free atom, so its count is mixed in from other states, and its weight in the filled states and at the Fermi level depends much on the projection.", "These states are calculated without spin–orbit coupling, which would split Ir 5d."], "structure": {"cell": {"a": 5.326, "c": 26.137}, "sites": [["La", "3a", 0, 0, 0], ["Y", "6c", 0, 0, 0.1396], ["Ir", "3b", 0, 0, 0.5], ["Ir", "6c", 0, 0, 0.3324], ["Ir", "18h", 0.1658, 0.8342, 0.4157]], "relaxed_in": "r²SCAN", "starting_structure": "a calculated one from the Alexandria database"}, "values": {"filled_shells": {"La 5d": {"electrons_per_atom": 2.3, "centre_eV": -3.13, "lower_mark_eV": -6.1, "upper_mark_eV": -0.6}, "La 4f": {"electrons_per_atom": 0.2, "centre_eV": -2.0, "lower_mark_eV": -5.0, "upper_mark_eV": -0.3}, "Y 4d": {"electrons_per_atom": 2.1, "centre_eV": -2.77, "lower_mark_eV": -5.5, "upper_mark_eV": -0.7}, "Ir 5d": {"electrons_per_atom": 7.9, "centre_eV": -3.06, "lower_mark_eV": -5.5, "upper_mark_eV": -0.6}}, "states_at_the_fermi_level_per_eV_per_atom": 0.97, "mean_states_per_eV_per_atom_in_ranges_from_the_fermi_level": {"−1.5 to 0 eV": 1.17, "−0.3 to 0 eV": 1.0, "0 to 0.3 eV": 0.75, "0 to 1.5 eV": 0.64}, "shares_at_the_fermi_level_percent": {"Ir 5d": 82, "Y 4d": 5, "La 5d": 3, "La 4f": 1, "the rest": 9}, "states_at_the_fermi_level_per_eV_per_atom_of_its_element": {"La 5d": 0.41, "La 4f": 0.096, "Y 4d": 0.32, "Ir 5d": 1.06}}, "ground_state": {"method": "r²SCAN", "program": "our DFT code", "energy_above_hull_meV_per_atom": 0, "magnetic_order": "none"}, "notes_on_the_results": {"notes": ["Within 1.5 eV of the Fermi level the density of states, per eV and atom and averaged over about 0.1 eV, is highest (1.35) at −0.70 eV. Within 1.5 eV of the Fermi level it is lowest (0.43) at +0.50 eV."]}, "run_times": {"this_property": ["Our DFT code, r²SCAN single point with density of states (12 atoms, 8×8×8 k-mesh, 15×15×15 k-mesh for the density of states): 49 s on 16 vCPUs (AMD EPYC)."]}}